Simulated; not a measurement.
{"formula": "BeO", "space_group": "P6_3/m", "property": "relaxed structure and formation energy", "method": {"name": "r²SCAN", "program": "dft", "known_error": "On oxides and halides in our tests, it missed measured formation enthalpies by 0.07 eV per atom and volumes by 1% on average. Its competing phases and elements may have used any of our builds. Put on one zero, their energies agreed within 0.13 meV per atom in nine of ten, but about one magnetic run in fifty ended in another state."}, "notes": ["A learned potential took the relaxation's first steps, and DFT finished it. No distortion of lower symmetry was looked for, except any that an order of spins or orbitals brings, so the crystal may be unstable against one.", "The hull is built from a list of measured and predicted phases of these elements, in the same method. Most of those were relaxed by a learned potential and then loosely by DFT, which in a few left the potential's cell as it was.", "The formation energy is relative to hcp Be and O₂ molecules.", "The gap in r²SCAN is typically 20 to 30% too narrow, by our tests."], "structure": {"cell": {"a": 6.389, "c": 2.746}, "sites": [["Be", "6h", 0.0667, 0.4051, 0.25], ["O", "6h", 0.0907, 0.6866, 0.25]], "relaxed_in": "r²SCAN", "before_relaxation": {"source": "a calculated one from the Alexandria database", "space_group": "P6_3/m", "cell": {"a": 6.436, "c": 2.766}, "sites": [["Be", "6h", 0.0669, 0.405, 0.25], ["O", "6h", 0.0903, 0.6866, 0.25]]}}, "values": {"formation_energy_eV_per_atom": -2.906, "energy_above_hull_meV_per_atom": 72, "cohesive_energy_eV_per_atom": 6.23, "band_gap_eV": 7.09, "gap_is_direct": false, "least_direct_gap_eV": 7.14, "density_g_per_cm3": 2.57, "volume_Å3_per_atom": 8.09, "magnetic_order": "none", "dimensions_of_bonding": 3, "is_polar": false, "nearest_neighbours_Å": {"Be–O": 1.58}, "neighbours": {"Be": "4 O (1 at 1.58, 2 at 1.63 and 1 at 1.73 Å) [BeO₄, with angles of 95, 115 and 116°]", "O": "4 Be (1 at 1.58, 2 at 1.63 and 1 at 1.73 Å)"}, "shortest_distances_of_other_pairs_Å": {"Be–Be": 2.26}, "lowest_mixture_of_other_formulas": [{"formula": "O2", "space_group": "C2/m", "share_of_atoms": 0.5, "formation_energy_eV_per_atom": -0.028, "structure_is_from": "the Materials Project"}, {"formula": "Be", "share_of_atoms": 0.5}], "energy_above_that_mixture_meV_per_atom": -2892}, "measured": ["Measured on BeO (wurtzite, P63mc): band gap 10.6 eV.", "Measured on BeO (P63mc): band gap 10.6 eV.", "Measured on BeO (P63mc): band gap 10.59 eV (ground-state structure, not zinc-blende).", "Measured on BeO (wurtzite, P63mc): band gap 10.63 eV (77 K, direct).", "Measured on BeO (P63mc): cohesive energy 1183.1 kJ/mol (298.15 K, enthalpy of atomisation at 298 K).", "Measured on BeO (P63mc): cohesive energy 282.8 kcal/mol.", "Measured on BeO (P63mc): density 3000 kg/m³ (300 K).", "Measured on BeO (P63mc): density 3 g/cm³ (fiber).", "Measured on BeO (bromellite, P63mc): density 3.02 g/cm³.", "Measured on BeO (P63mc): formation enthalpy -143.1 kcal/mol (298 K).", "Measured on BeO (α, P63mc): formation enthalpy -145.4 kcal/mol (298 K).", "Measured on BeO (P63mc): formation enthalpy -143.1 kcal/mol, or -3.103 eV/atom (298 K).", "Measured on BeO (P63mc): volume 6.90 Å³/atom (diffraction)."], "notes_on_the_results": {"notes": ["Through its 4 O, Be shares edges with 2 Be, and corners with 8 Be (Be–O–Be 115 to 124°).", "The crystal lies 72 meV per atom above another structure of this formula, a measured one (COD 9008861) in space group P6_3mc. That structure has a formation energy of −2.978 eV per atom and 6.8 Å³ per atom, and is listed with 4 atoms in its primitive cell. On its own mesh of k-points, that structure's gap is 8.6 eV in r²SCAN.", "No moments survive from a start with parallel spins.", "The band gap is indirect, from M to Γ. The least direct gap lies at Γ."]}, "run_times": {"relaxation_and_ground_state": ["The learned potential PET-MAD, first guess at the structure, which DFT may not use (12 atoms): 11 s on 4 vCPUs (AMD EPYC).", "r²SCAN single point, 2 runs (12 atoms): 8 s (144 k-points, spin-polarised) and 8 s (504 k-points) on 4 vCPUs (AMD EPYC).", "r²SCAN relaxation (12 atoms, 144 k-points, 6 steps): 9 s on 4 vCPUs (AMD EPYC).", "r²SCAN single point with band energies, 2 runs (12 atoms, 144 k-points): 6 s (bands at 24 k-points) and 10 s (bands at 104 k-points) on 4 vCPUs (AMD EPYC).", "Together these used 3.5 vCPU-minutes."]}}